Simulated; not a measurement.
{"formula": "Pd2Pt3Cu2", "space_group": "C2/m", "property": "relaxed structure and formation energy", "method": {"name": "r²SCAN", "program": "dft", "known_error": "On alloys and other crystals with few anions or none in our tests, it missed measured formation enthalpies by 0.05 eV per atom and volumes by 1.5% on average. Its competing phases and elements may have used any of our builds. Put on one zero, their energies agreed within 0.13 meV per atom in nine of ten, but about one magnetic run in fifty ended in another state."}, "notes": ["A learned potential took the relaxation's first steps, and DFT finished it. No distortion of lower symmetry was looked for, except any that an order of spins or orbitals brings, so the crystal may be unstable against one.", "The values with spin–orbit coupling rest on a further run, with no atom moved. All the others leave it out.", "The hull is built from a list of measured and predicted phases of these elements, in the same method. Most of those were relaxed by a learned potential and then loosely by DFT, which in a few left the potential's cell as it was.", "In our tests the cohesive energies of 22 transition metals missed by 0.4 eV per atom on average, and a compound carries its elements' errors in proportion.", "The states at the Fermi level are averaged over about 0.1 eV.", "A label such as Pt1 counts that element's sites, in the structure's order.", "The formation energy is relative to fcc Pd (ferromagnetic in r²SCAN, unlike the real metal; the moments lower that metal by about 10 meV per Pd atom), fcc Pt and fcc Cu.", "Our list of phases has no other structure of this formula, so none was compared."], "structure": {"cell": {"a": 11.679, "b": 2.731, "c": 6.679, "beta": 111.27}, "sites": [["Pd", "4i", 0.1339, 0, 0.4325], ["Pt", "2a", 0, 0, 0], ["Pt", "4i", 0.2843, 0, 0.8533], ["Cu", "4i", 0.4267, 0, 0.2824]], "relaxed_in": "r²SCAN", "before_relaxation": {"source": "a calculated one from the Alexandria database", "space_group": "C2/m", "cell": {"a": 11.813, "b": 2.756, "c": 6.757, "beta": 111.28}, "sites": [["Pd", "4i", 0.1346, 0, 0.4318], ["Pt", "2a", 0, 0, 0], ["Pt", "4i", 0.2843, 0, 0.8538], ["Cu", "4i", 0.4268, 0, 0.2825]]}}, "values": {"formation_energy_eV_per_atom": -0.104, "energy_above_hull_meV_per_atom": 20, "cohesive_energy_eV_per_atom": 4.82, "band_gap_eV": 0.0, "states_at_fermi_level_per_eV_per_atom": 1.07, "unenhanced_sommerfeld_coefficient_mJ_per_K2_per_mol_of_atoms": 2.53, "density_g_per_cm3": 15.47, "volume_Å3_per_atom": 14.18, "magnetic_order": "none", "formation_energy_with_spin_orbit_eV_per_atom": -0.105, "band_gap_with_spin_orbit_eV": 0.0, "states_at_fermi_level_with_spin_orbit_per_eV_per_atom": 0.96, "dimensions_of_bonding": 3, "is_polar": false, "nearest_neighbours_Å": {"Pd–Cu": 2.64, "Pt–Cu": 2.67}, "neighbours": {"Pd": "4 Cu at 2.64 Å, 4 Pt (1 at 2.72, 1 at 2.74 and 2 at 2.78 Å) and 4 Pd (2 at 2.73 and 2 at 2.87 Å) [cuboctahedron]", "Pt1": "4 Cu at 2.71 Å, 6 Pt (4 at 2.72 and 2 at 2.73 Å) and 2 Pd at 2.74 Å [cuboctahedron]", "Pt2": "3 Cu (2 at 2.67 and 1 at 2.74 Å), 6 Pt (2 at 2.72, 2 at 2.73 and 2 at 2.74 Å) and 3 Pd (1 at 2.72 and 2 at 2.78 Å) [cuboctahedron]", "Cu": "4 Pd at 2.64 Å, 5 Pt (2 at 2.67, 2 at 2.71 and 1 at 2.74 Å) and 3 Cu (2 at 2.73 and 1 at 2.79 Å) [cuboctahedron]"}, "lowest_mixture_of_other_formulas": [{"formula": "PdPt2Cu", "space_group": "Imma", "share_of_atoms": 0.571, "formation_energy_eV_per_atom": -0.122, "structure_is_by_analogy": true}, {"formula": "Pd2PtCu", "space_group": "Cmmm", "share_of_atoms": 0.286, "formation_energy_eV_per_atom": -0.102, "structure_is_from": "Alexandria"}, {"formula": "PtCu", "space_group": "R-3m", "share_of_atoms": 0.143, "formation_energy_eV_per_atom": -0.184, "structure_is_from": "the Materials Project"}], "energy_above_that_mixture_meV_per_atom": 20}, "notes_on_the_results": {"notes": ["The relaxed crystal is itself among the listed phases, one from Alexandria.", "No lower state came from starting with parallel or opposed spins."]}, "run_times": {"relaxation_and_ground_state": ["The learned potential PET-MAD, first guess at the structure, which DFT may not use (7 atoms): 10 s on 4 vCPUs (AMD EPYC).", "r²SCAN single point, 16 runs (7 atoms): from 10 s (392 k-points, light settings) to 45 s (392 k-points, spin-polarised, light settings) on 4 vCPUs (AMD EPYC), summing to 6.2 min.", "r²SCAN single point, 4 runs (14 atoms, spin-polarised, light settings): from 14 s (216 k-points) to 27 s (240 k-points) on 16 vCPUs (AMD EPYC), summing to 79 s.", "r²SCAN relaxation (7 atoms, 432 k-points, 6 steps): 12 s on 16 vCPUs (AMD EPYC).", "r²SCAN single point with band energies (7 atoms, 450 k-points, bands at 577 k-points): 12 s on 16 vCPUs (AMD EPYC).", "r²SCAN single point with density of states (7 atoms, 225 k-points, 1,800-point k-mesh for the density of states): 10 s on 16 vCPUs (AMD EPYC).", "r²SCAN+SOC single point with density of states (7 atoms, 225 k-points, 1,800-point k-mesh for the density of states): 40 s on 16 vCPUs (AMD EPYC).", "Together these used 66 vCPU-minutes."]}}